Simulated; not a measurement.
{"formula": "HgI2", "space_group": "P4_2/nmc", "property": "refractive index and optical absorption", "method": {"name": "r²SCAN with spin–orbit coupling, by independent particles, with the shift that would give HSE06's gap without the coupling, and without excitons, local fields or phonons", "program": "dft", "known_error": "In our tests it missed 15 measured gaps of compounds of Tl, Pb or Bi by 0.4 eV on average, mostly too low, and eight refractive indices were 4% too high."}, "notes": ["Each transition is smeared by 0.1 eV, which limits how well an onset is placed.", "Local fields would lower the index and the absorption most for light polarised perpendicular to its layers. In our tests on four layered semiconductors, that index less the one within the layers was 0.2 to 0.6 too high, so a large birefringence may be half the real one, and a small one many times too small or of the wrong sign.", "The onsets share the error of HSE06's gap. In our tests on 150 semiconductors to which it gave 1 to 4 eV, HSE06 missed the measured gap by 0.3 eV on average, and was up to about 1 eV too narrow in ionic ones.", "The remaining notes are on the crystal's structure and ground state.", "The gap of a halide in r²SCAN+rVV10 is typically 25 to 35% too narrow, by our tests.", "With spin–orbit coupling a gap in r²SCAN+rVV10 is usually too narrow, so it needn't be nearer the real one than the gap without."], "caution": "Some of these results are doubtful; see the notes after them.", "structure": {"origin_choice": 2, "cell": {"a": 4.4, "c": 12.468}, "sites": [["Hg", "2a", 0.75, 0.25, 0.75], ["I", "4d", 0.25, 0.25, 0.1085]], "relaxed_in": "r²SCAN+rVV10", "starting_structure": "a measured one from the Crystallography Open Database"}, "values": {"refractive_index_at_long_wavelengths": 2.36, "electronic_permittivity": 5.57, "refractive_index_at_589_nm": 2.68, "refractive_index_at_589_nm_by_polarisation": {"across c": 2.65, "along c": 2.73}, "birefringence_at_long_wavelengths": 0.045, "birefringence_at_589_nm": 0.078, "abbe_number": null, "onset_of_direct_absorption_at_1_per_μm_eV": 1.87, "onset_above_band_gap_eV": 0.11, "onset_of_direct_absorption_at_10_per_μm_eV": 2.74, "direct_absorption_at_589_nm_per_μm": 2.7, "efficiency_of_an_ideal_solar_cell_0.5_μm_thick_by_direct_absorption_percent": 24.1}, "measured": ["The measured band gap is 2.13 eV, at an unstated temperature, taken here to be of the form with space group P4_2/nmc (quoted by An et al., Sensors, 2021).", "A measured gap includes the effects of vibrations and of spin–orbit coupling, which usually narrow it, and an optical one is lower again by the exciton's binding. Where the gap is indirect, a value that isn't said to be direct or indirect may be the lowest direct gap.", "Measured: refractive index 2.5 (at 589 nm).", "Measured: refractive index 2.748 (at 589 nm, in the basal plane, red form).", "Measured: refractive index 2.455 (red tetragonal, along c).", "Measured: refractive index 2.748 (red tetragonal, at 589 nm, in the basal plane).", "Measured: refractive index 2.455 (at 589 nm, along c, red form).", "Measured: size of the birefringence 0.293 (tetragonal, at 589 nm)."], "ground_state": {"method": "r²SCAN+rVV10", "program": "dft", "energy_above_hull_meV_per_atom": 0, "magnetic_order": "none"}, "notes_on_the_results": {"notes": ["Every transition is moved up by 0.56 eV, which without the coupling would make the least direct gap 2.05 eV, as in HSE06. The coupling narrows r²SCAN's least direct gap by 0.29 eV, to 1.20 eV, which the shift makes 1.76 eV. It narrows r²SCAN's band gap by 0.29 eV, and the same change turns the 2.05 eV in HSE06 into 1.76 eV.", "Some polarisation reaches 1 per μm at 1.83 eV, and at 2.02 eV all of them do, a spread of 0.19 eV. By axis, it is first reached at 1.83 eV across c and 2.02 eV along c.", "Up to 9 eV, the mean ε₂, smoothed, has peaks of 6.1 at 4.0 eV, 6.4 at 7.2 eV and 6.0 at 8.7 eV.", "Light of 589 nm lies above the direct gap, so the index there is the real part of a complex one, which we haven't tested and which can change fast with the wavelength. The mean index rises by 0.1702 from 656 to 486 nm, for an Abbe number of 9.9, which doesn't count, since the crystal absorbs at or near those wavelengths.", "Sunlight (AM1.5G) offers 20.7 mA/cm² above the band gap of 1.76 eV, of which a film 500 nm thick on a mirror, with no reflection at its front, absorbs 17.9. With only the radiative loss of a perfect absorber with that gap, a film's efficiency would be 24.1%.", "Without the coupling, by the same functional and shift, absorption would reach 1 per μm at 2.11 eV, which is 0.06 eV above its band gap of 2.05 eV; the spread between polarisations would be 0.34 eV; at 589 nm the absorption would be 1.1 per μm and the index 2.64; a film's efficiency would be 19.4%."]}, "run_times": {"this_property": ["r²SCAN single point, 2 runs (6 atoms): 4 s (36 k-points) and 6 s (144 k-points) on 4 vCPUs (AMD EPYC).", "r²SCAN single point with band energies, 2 runs (6 atoms, 36 k-points): 4 s (bands at 3 k-points) and 9 s (bands at 40 k-points) on 4 vCPUs (AMD EPYC).", "HSE06 single point with band energies (6 atoms, 72 k-points, bands at 1 k-point): 80 s on 16 vCPUs (Intel Xeon).", "r²SCAN+SOC single point with band energies (6 atoms, 36 k-points, with a search for the band edges): 91 s on 16 vCPUs (Intel Xeon).", "r²SCAN+SOC single point with independent-particle optics (6 atoms, 147 k-points, 3,969-point k-mesh for the optics, 82 empty bands): 24 min on 16 vCPUs (Intel Xeon).", "r²SCAN single point with independent-particle optics (6 atoms, 147 k-points, 3,969-point k-mesh for the optics, 41 empty bands): 88 s on 16 vCPUs (Intel Xeon).", "r²SCAN single point with independent-particle optics (6 atoms, 100 k-points, 41 empty bands): 85 s on 4 vCPUs (AMD EPYC).", "Together these used 7.6 vCPU-hours."]}}